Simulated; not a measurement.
{"formula": "InTiS2", "space_group": "R-3m", "property": "plasma frequency and Fermi velocity", "method": {"name": "r²SCAN", "program": "The DFT code and BoltzTraP2 26.3.1", "known_error": "In our tests on 28 metals, its plasma frequencies missed the measured ones by 13% in the median and were mostly too high, most of all in the magnets Fe and FeSn, at 1.7 and 2.6 times the measured."}, "notes": ["BoltzTraP2 interpolated the bands from 10141 irreducible k-points. The sums over the Fermi surface are at 300 K, without spin–orbit coupling. The plasma frequency is Drude's, unscreened. All electrons are taken to have one mean free path λ, which isn't calculated. Correlations that make electrons heavier are left out."], "values": {"plasma_frequency_eV": 4.46, "rms_fermi_velocity_1e5_m_per_s": 5.51, "resistivity_times_mean_free_path_1e-16_ohm_m2": 15.5, "lowest_plasma_frequency_eV": 2.25, "highest_plasma_frequency_eV": 5.23, "resistivity_times_mean_free_path_along_best_axis_1e-16_ohm_m2": 11.8, "resistivity_times_mean_free_path_along_worst_axis_1e-16_ohm_m2": 42.7}, "structure": {"cell": {"a": 3.386, "c": 25.791}, "sites": [["In", "3a", 0, 0, 0], ["Ti", "3b", 0, 0, 0.5], ["S", "6c", 0, 0, 0.1111]], "relaxed_in": "r²SCAN", "starting_structure": "a calculated one from the Alexandria database"}, "ground_state": {"method": "r²SCAN", "program": "dft", "energy_above_hull_meV_per_atom": 19, "magnetic_order": "none"}, "notes_on_the_results": {"notes": ["The plasma frequency is 5.23 eV in the ab plane and 2.25 along c, with a root mean square of 4.46. On their own k-mesh, these sums have 0.54 states per eV and atom at the Fermi level.", "The resistivity times λ is 11.8 × 10⁻¹⁶ Ω m² in the ab plane and 42.7 along c, with a harmonic mean of 15.5.", "The remaining notes are on the crystal's structure and ground state.", "The crystal's relaxation began in space group P1 with 4 atoms in the primitive cell, and ended within 0.03 Å of the higher symmetry of space group R-3m."]}, "run_times": {"this_property": ["r²SCAN single point with band energies, 9 runs (4 atoms, 576 k-points): from 8 s (bands at 320 k-points) to 53 s (bands at 3,381 k-points) on 16 vCPUs (Intel Xeon), summing to 3.4 min.", "BoltzTraP2, band interpolation and Boltzmann transport, 2 runs (4 atoms, 3 bands): 6 s (464 irreducible k-points) and 9 s (1,255 irreducible k-points) on 4 vCPUs (AMD EPYC).", "BoltzTraP2, band interpolation and Boltzmann transport, 2 runs (4 atoms, 3 bands): 33 s (3,403 irreducible k-points) and 3.3 min (10,141 irreducible k-points) on 32 vCPUs.", "Together these used 3.0 vCPU-hours."]}}